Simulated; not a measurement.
{"formula": "CsScP2SeS6", "space_group": "C2", "property": "band gap", "method": {"name": "HSE06, without phonons or spin–orbit coupling, but for the values that name the coupling", "program": "our DFT code", "known_error": "In our tests on 150 semiconductors to which it gave 1 to 4 eV, HSE06 missed the measured gap by 0.3 eV on average, and was up to about 1 eV too narrow in ionic ones."}, "structure": {"cell": {"a": 8.87, "b": 9.743, "c": 6.793, "beta": 97.7}, "sites": [["Cs", "2a", 0, 0, 0], ["Sc", "2b", 0, 0.6196, 0.5], ["P", "4c", 0.1994, 0.266, 0.5906], ["Se", "2b", 0, 0.1184, 0.5], ["S", "4c", 0.1285, 0.4297, 0.7348], ["S", "4c", 0.1611, 0.6499, 0.2148], ["S", "4c", 0.1988, 0.7973, 0.6542]], "relaxed_in": "r²SCAN+rVV10", "starting_structure": "a calculated one from the Open Quantum Materials Database"}, "values": {"band_gap_eV": 2.98, "gap_type": "direct", "valence_top_at": "Γ", "conduction_bottom_at": "Γ", "least_direct_gap_eV": 2.98, "band_gap_with_spin_orbit_eV": 2.97}, "ground_state": {"method": "r²SCAN+rVV10", "program": "our DFT code", "energy_above_hull_meV_per_atom": 0, "band_gap_eV": 2.2, "magnetic_order": "none"}, "repeats": [{"of": "relaxation and ground state", "report": ["VASP relaxed CsScP₂SeS₆ again in r²SCAN+rVV10, from our DFT code's structure but with its own starting spins, with VASP's own PAW files and energies of the elements. Our DFT code's values are in brackets.", "It has space group C2, with a = 8.868 Å (8.870 Å), b = 9.739 Å (9.743 Å), c = 6.796 Å (6.793 Å), β = 97.87° (97.70°), and no atom shifted by more than 0.008 Å within the cell.", "Formation energy: −0.984 eV per atom (−0.987).", "Volume: 26.43 Å³ per atom (26.44).", "Gap in HSE06: 3.00 eV (2.98).", "Gap in r²SCAN+rVV10: 2.20 eV (2.20).", "For the gap, VASP ran HSE06 on a coarse k-mesh. Its gap is corrected by the change in our DFT code's from that mesh to the ground state's, which is under 0.01 eV."], "run_times": {"this_calculation": ["The learned potential PET-OMat, finite-difference Hessian to precondition DFT's relaxation (11 atoms): 9 s on 4 vCPUs (Intel Xeon).", "Our DFT code, HSE06 single point with band energies (11 atoms, 12 k-points, bands at 1 k-point): 7 s on 16 vCPUs (AMD EPYC)."]}}, {"of": "a study of the band edges with spin–orbit coupling", "report": ["VASP calculated the crystal again in r²SCAN with spin–orbit coupling, self-consistently and with no atom moved. VASP's levels were taken at the k-points of our DFT code's edges. The bands without the coupling are our DFT code's, and so is the finding of which levels have opposed spins.", "Band gap with the coupling: 2.20 eV, indirect, from a point near k = (0, 0.17, 0) to Γ. At the conduction edge's k-point the direct gap is only 5.5 meV wider. Here k is in the reciprocal axes of the conventional cell.", "Without the coupling, neither edge is a threefold level that lies clear of the other bands, so no split-off energy is given.", "Spins at the valence edge: the band's two branches lie 13 meV apart. The edge lies 0.107 Å⁻¹ from Γ, where time reversal makes them meet, and 5.5 meV higher than the band there. Near Γ they part by 2αk, with a linear coefficient α of 0.10 eV Å along [3 0 −1], 0.06 along [0 1 0], and next to nothing at right angles to both.", "Spins at the conduction edge: the band's two branches lie within 1 meV of each other. Near Γ they part by 2αk, with a linear coefficient α of 0.13 eV Å roughly along [3 0 1] and next to nothing across it."]}], "notes_on_the_results": {"notes": ["The gap with spin–orbit coupling is HSE06's, less the 0.01 eV that the coupling takes from the gap in r²SCAN on this structure."]}, "run_times": {"this_property": ["Our DFT code, HSE06 single point with band energies (11 atoms, 45 k-points, bands at 6 k-points): 27 s on 16 vCPUs (AMD EPYC).", "Our DFT code, r²SCAN single point, 2 runs (11 atoms): 7 s (36 k-points) and 17 s (150 k-points) on 4 vCPUs (AMD EPYC).", "Our DFT code, r²SCAN single point with band energies (11 atoms, 36 k-points, bands at 84 k-points): 7 s on 16 vCPUs (AMD EPYC).", "Our DFT code, r²SCAN single point with band energies (11 atoms, 36 k-points, bands at 5 k-points): 17 s on 4 vCPUs (Intel Xeon).", "Our DFT code, r²SCAN+SOC single point with band energies (11 atoms, 36 k-points, with a search for the band edges over many further k-points): 24 s on 16 vCPUs (AMD EPYC).", "Together these used 18 vCPU-minutes.", "Of these, the runs added for a study of the band edges with spin–orbit coupling (methods run: r²SCAN, r²SCAN+SOC) used 11 vCPU-minutes.", "A calculation may also rest on runs that weren't added for it."]}}